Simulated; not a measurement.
{"material": "GaN with Sr on 8.33% of the cation sites and Sn on 8.33% of the cation sites, stress-free", "series": ["GaN with 4 X on cation sites and 4 Sn on cation sites, in a cell of 48 formula units, stress-free: the element X changes", "GaN with 4 Sr on cation sites and 4 X on cation sites, in a cell of 48 formula units, stress-free: the element X changes", "GaN with n Sr on cation sites and n Sn on cation sites, in a cell of 48 formula units, stress-free: the number n changes"], "method": "Plane-wave PAW DFT in our DFT code, with static nuclei, in a neutral periodic cell of 48 formula units, Ga40Sr4Sn4N48. Structures were searched with the learned potential PET-MAD, which also proposed the steps, and relaxed on r²SCAN+rVV10's forces at the k-point (¼, ¼, ¼). Values in r²SCAN, PBEsol and LDA are each relaxed again in that functional, on its own lattice, and HSE06's are single points on the r²SCAN+rVV10 structures. Energies, gaps and charges are taken on four k-points that include Γ, after a search for lower electronic states, which also tries spin in the main method, and in the others if the gap is narrow. A gap is between the last filled and the first empty level there, a defect's included. The smooth cutoff is centred at 570 eV, or 510 eV in HSE06. The cell's size and c/a are free, and it keeps its hexagonal or cubic shape. The cations are in one fixed quasi-random arrangement. Coordinations are Hoppe's effective ones, with their weighted bond lengths. The layered structure is the wurtzite's own cell, relaxed with each column's mean buckling held at zero, so it needn't be a minimum. Rock salt and zinc blende have a quasi-random arrangement of their own. Two cells' levels are lined up by the mean electrostatic potential at their N atoms. There is no vibrational, surface or interface energy.", "known_errors": ["The checks against measurements give mean differences, for r²SCAN+rVV10 unless another method is named. Our marks were set beforehand. A value's is in brackets, and changes between compositions or stresses have to be within 50% of their size, with 80% going the right way.", "The lattice constant a, against AlScN and GaScN films: 0.8% off on 13 values (mark 1%); the changes are 31% off; 9 of 9 go the right way. This met our marks.", "The ratio c/a, against AlScN, AlBN, GaScN and ZnMgO films: 0.9% off on 20 values (mark 1.5%); the changes are 33% off; 12 of 12 go the right way. This met our marks.", "The HSE06 gap, against AlScN, AlBN, AlYN and ZnMgO films: 12% off on 13 values (mark 10%); the changes are 39% off; 7 of 8 go the right way. This missed our marks.", "The dopant's share past which rock salt is lower than wurtzite, against where it first appears in films: 33% off on 4 values (mark 25%). This missed our marks. It's 49% against 35 to 40% in AlScN, 37% against 58% in ZnMgO, and 19% against 30% in AlCrN.", "Other dopants weren't checked, nor the effects of vacancies or strain.", "VASP's r²SCAN+rVV10 differs by 1% on 7 energies (of 339 meV per formula unit on average).", "In undoped crystals, on 33 energies (of 350 meV per formula unit on average), the differences from the RPA are 3% for r²SCAN+rVV10, 5% for r²SCAN, 9% for PBEsol, 6% for LDA and 4% for HSE06.", "A doped cell's stress-free phases are searched twice, the second time harder. So a lower form may remain.", "Another quasi-random arrangement of the dopants changed 36 energies between phases by 5% on average, and 27 meV per formula unit at most."], "energy_over_the_wurtzite_phase_meV_per_formula_unit": {"layered hexagonal (held flat)": {"r²SCAN+rVV10": 423.2, "r²SCAN": 429.1, "PBEsol": 396.1, "LDA": 410.8, "HSE06": 428.7, "methods_agree_on_the_sign": "yes"}, "zinc blende": {"r²SCAN+rVV10": 16.2, "r²SCAN": 16.5, "PBEsol": 14.6, "LDA": 13.6, "HSE06": 19.9, "methods_agree_on_the_sign": "yes"}}, "lowest_of_these": {"r²SCAN+rVV10": "wurtzite", "r²SCAN": "wurtzite", "PBEsol": "wurtzite", "LDA": "wurtzite", "HSE06": "wurtzite"}, "changes": {"from": "GaN, stress-free", "the layered hexagonal (held flat) phase's energy over the wurtzite phase's, in meV per formula unit": {"r²SCAN+rVV10": -67.0, "r²SCAN": -66.3, "PBEsol": -72.0, "LDA": -76.2, "HSE06": -61.0, "methods_agree_on_the_sign": "yes"}, "the zinc blende phase's energy over the wurtzite phase's, in meV per formula unit": {"r²SCAN+rVV10": 2.5, "r²SCAN": 2.5, "PBEsol": 3.0, "LDA": 2.8, "HSE06": 1.0, "methods_agree_on_the_sign": "too close to tell"}, "the wurtzite phase's gap, in eV": {"r²SCAN+rVV10": -1.12, "r²SCAN": -1.12, "PBEsol": -1.05, "LDA": -1.13, "HSE06": -1.12, "methods_agree_on_the_sign": "yes"}, "the wurtzite phase's last filled and first empty levels, in eV": {"HSE06": [0.31, -0.82]}}, "phases": {"wurtzite": {"search": "PET-MAD relaxed 51 starts, of which 51 kept this phase, and r²SCAN+rVV10 refined 2.", "r²SCAN+rVV10": {"a_A": 3.268, "c_A": 5.29, "c_over_a": 1.619, "mean_u": 0.3789, "least_and_most_buckling_of_a_column_A": [0.31, 0.76], "volume_per_cation_site_A3": 24.46, "by_element": {"Ga": {"coordination": 3.9, "bond_A": 1.956, "bader_charge_e": 1.64}, "Sr": {"coordination": 4.0, "bond_A": 2.383, "bader_charge_e": 1.45}, "Sn": {"coordination": 4.1, "bond_A": 2.076, "bader_charge_e": 2.04}, "N": {"coordination": 3.7, "bond_A": 1.969, "bader_charge_e": -1.66}}}, "r²SCAN": {"a_A": 3.276, "c_A": 5.303}, "PBEsol": {"a_A": 3.273, "c_A": 5.298}, "LDA": {"a_A": 3.242, "c_A": 5.251}, "gap_eV": {"r²SCAN+rVV10": 1.25, "r²SCAN": 1.24, "PBEsol": 0.84, "LDA": 1.0, "HSE06": 2.14}}, "layered hexagonal (held flat)": {"r²SCAN+rVV10": {"a_A": 3.416, "c_A": 4.751, "c_over_a": 1.391, "mean_u": 0.5, "least_and_most_buckling_of_a_column_A": [0.0, 0.0], "volume_per_cation_site_A3": 24.01, "by_element": {"Ga": {"coordination": 3.6, "bond_A": 1.961, "bader_charge_e": 1.66}, "Sr": {"coordination": 4.7, "bond_A": 2.372, "bader_charge_e": 1.42}, "Sn": {"coordination": 4.7, "bond_A": 2.114, "bader_charge_e": 2.13}, "N": {"coordination": 3.4, "bond_A": 1.979, "bader_charge_e": -1.68}}}, "r²SCAN": {"a_A": 3.417, "c_A": 4.804}, "PBEsol": {"a_A": 3.425, "c_A": 4.747}, "LDA": {"a_A": 3.394, "c_A": 4.697}, "gap_eV": {"r²SCAN+rVV10": 1.15, "r²SCAN": 1.13, "PBEsol": 0.76, "LDA": 0.97, "HSE06": 1.91}, "last_filled_and_first_empty_levels'_shifts_from_the_wurtzite_phase_eV": {"HSE06": [0.17, -0.05]}}, "rock salt": {"search": "PET-MAD relaxed 27 starts, of which 0 kept this phase, and r²SCAN+rVV10 refined 2.", "not_found": "In r²SCAN+rVV10 it distorted past our own limit of 0.40 Å rms. It ended 0.54 Å rms from that lattice's sites. That end lies at +621.4 meV per formula unit from the wurtzite phase."}, "zinc blende": {"search": "PET-MAD relaxed 51 starts, of which 51 kept this phase, and r²SCAN+rVV10 refined 2.", "r²SCAN+rVV10": {"a_A": 4.608, "volume_per_cation_site_A3": 24.46, "by_element": {"Ga": {"coordination": 4.0, "bond_A": 1.957, "bader_charge_e": 1.63}, "Sn": {"coordination": 4.0, "bond_A": 2.063, "bader_charge_e": 1.99}, "Sr": {"coordination": 4.0, "bond_A": 2.382, "bader_charge_e": 1.44}, "N": {"coordination": 3.7, "bond_A": 1.968, "bader_charge_e": -1.65}}}, "r²SCAN": {"a_A": 4.619}, "PBEsol": {"a_A": 4.615}, "LDA": {"a_A": 4.572}, "gap_eV": {"r²SCAN+rVV10": 1.07, "r²SCAN": 1.06, "PBEsol": 0.68, "LDA": 0.85, "HSE06": 1.94}, "last_filled_and_first_empty_levels'_shifts_from_the_wurtzite_phase_eV": {"HSE06": [0.08, -0.12]}}}, "r²SCAN+rVV10_structure_of_the_wurtzite_phase": {"cell_A": [[9.804, 0.0, 0.0], [0.0, 11.32, 0.0], [0.0, 0.0, 10.581]], "fractional_positions": {"Ga": "0.9994 0.9989 0.9982; 0.1628 0.2466 0.9953; 0.0003 0.1632 0.2472; 0.1611 0.4067 0.2518; 0.9975 0.9993 0.5002; 0.1617 0.2528 0.4989; 0.9962 0.1663 0.7469; 0.1630 0.4092 0.7471; 0.0055 0.5010 0.9938; 0.1556 0.7549 0.0081; 0.9988 0.6692 0.2561; 0.1590 0.9234 0.2502; 0.9956 0.5022 0.5077; 0.1539 0.7560 0.4995; 0.9988 0.6674 0.7469; 0.1558 0.9175 0.7546; 0.3287 0.9944 0.9951; 0.4991 0.2560 0.0047; 0.3304 0.1719 0.2418; 0.5018 0.4065 0.2496; 0.5007 0.2473 0.4915; 0.3298 0.1559 0.7535; 0.3262 0.4913 0.0168; 0.5026 0.7476 0.0042; 0.5062 0.9262 0.2561; 0.5096 0.7535 0.5030; 0.4983 0.9137 0.7497; 0.8309 0.2564 0.9873; 0.6684 0.1615 0.2555; 0.6724 0.9964 0.5036; 0.8352 0.2461 0.5021; 0.6655 0.1640 0.7374; 0.8392 0.4197 0.7498; 0.6663 0.5021 0.9982; 0.8417 0.7483 0.9924; 0.8365 0.9224 0.2571; 0.6766 0.5020 0.5066; 0.8383 0.7530 0.5068; 0.6763 0.6723 0.7466; 0.8424 0.9138 0.7470", "Sr": "0.3344 0.0130 0.4999; 0.5117 0.3959 0.7553; 0.3301 0.6746 0.7754; 0.6649 0.0082 0.9846", "Sn": "0.3278 0.6695 0.2309; 0.3293 0.4968 0.4925; 0.8395 0.4123 0.2486; 0.6742 0.6730 0.2542", "N": "0.9963 0.0031 0.1850; 0.1595 0.2485 0.1809; 0.9990 0.1662 0.4348; 0.1470 0.4165 0.4345; 0.9983 0.0057 0.6855; 0.1633 0.2436 0.6873; 0.9950 0.1663 0.9348; 0.1670 0.4131 0.9382; 0.0084 0.5051 0.1841; 0.1493 0.7589 0.1927; 0.9940 0.6616 0.4389; 0.1394 0.9079 0.4266; 0.0027 0.4990 0.6916; 0.1393 0.7638 0.6783; 0.0058 0.6625 0.9361; 0.1614 0.9152 0.9449; 0.3330 0.0009 0.1916; 0.5063 0.2442 0.1898; 0.3282 0.2112 0.4158; 0.5164 0.4185 0.4382; 0.3251 0.9910 0.7214; 0.4918 0.2041 0.6636; 0.3341 0.1677 0.9432; 0.4950 0.4245 0.9786; 0.3297 0.4849 0.2080; 0.5076 0.7612 0.1900; 0.3329 0.6761 0.4361; 0.5272 0.9049 0.4328; 0.3133 0.4877 0.6784; 0.5261 0.7584 0.6796; 0.3264 0.6617 0.0112; 0.4709 0.8937 0.9304; 0.6727 0.0007 0.2086; 0.8327 0.2427 0.1803; 0.6713 0.1661 0.4398; 0.8359 0.4135 0.4434; 0.6735 0.9962 0.6958; 0.8333 0.2536 0.6857; 0.6603 0.2107 0.9141; 0.8370 0.4241 0.9407; 0.6651 0.4996 0.1889; 0.8435 0.7556 0.1843; 0.6748 0.6644 0.4457; 0.8358 0.9151 0.4432; 0.6958 0.5147 0.6832; 0.8388 0.7513 0.6889; 0.6687 0.6670 0.9409; 0.8618 0.9014 0.9267"}}, "run_times": ["one phase's search with PET-MAD, and its r²SCAN+rVV10 relaxations in our DFT code, 6 runs (96 atoms): 110 to 490 s each on 8 vCPUs (AMD EPYC, Intel Xeon).", "one route's r²SCAN+rVV10 relaxations and elastic bands in our DFT code, with starts and steps from PET-MAD (96 atoms): 1,770 s on 8 vCPUs (Intel Xeon).", "r²SCAN+rVV10 single points in our DFT code, with a search for lower electronic states and Bader charges (96 atoms): 1,045 s on 8 vCPUs (Intel Xeon).", "the phases, bands and saddle relaxed again in r²SCAN, in our DFT code, with steps from PET-MAD (96 atoms): 750 s on 8 vCPUs (Intel Xeon).", "r²SCAN single points in our DFT code, with a search for lower electronic states (96 atoms): 393 s on 8 vCPUs (Intel Xeon).", "the phases, bands and saddle relaxed again in PBEsol, in our DFT code, with steps from PET-MAD (96 atoms): 672 s on 8 vCPUs (AMD EPYC).", "PBEsol single points in our DFT code, with a search for lower electronic states (96 atoms): 283 s on 8 vCPUs (AMD EPYC).", "the phases, bands and saddle relaxed again in LDA, in our DFT code, with steps from PET-MAD (96 atoms): 573 s on 8 vCPUs (AMD EPYC).", "LDA single points in our DFT code, with a search for lower electronic states (96 atoms): 182 s on 8 vCPUs (Intel Xeon).", "HSE06 single points in our DFT code, with a search for lower electronic states (96 atoms): 129 s on one H100."]}